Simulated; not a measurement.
{"formula": "Li3Sr2MoO6", "space_group": "C2/m", "property": "magnetic ground state among collinear orders", "method": {"name": "r²SCAN+U (U = 2.7 eV on Mo)", "program": "dft", "known_error": "On oxides and halides with a U in our tests, it told rightly whether a magnet has a net moment or is an antiferromagnet in 158 of 184, missed measured ordered moments by 0.3 μB on average, and gave an order to 10 of 11 that really have none. Its competing phases and elements may have used any of our builds. Put on one zero, their energies agreed within 0.13 meV per atom in nine of ten, but about one magnetic run in fifty ended in another state."}, "notes": ["The moments are spins alone, and a site's is that within a sphere whose radius is about 0.4 of its atom's shortest bond. That holds only a third to three quarters of a 4d or 5d ion's spin.", "The gap in r²SCAN+U may be too narrow, but a U on Mo or W can also open a gap in a crystal that is really a metal.", "A U can give moments to a compound with one d electron that really has none, as it does the metal SrVO₃, and VO₂, whose ions really pair."], "caution": "Some of these results are doubtful; see the notes after them.", "values": {"magnetic_order": "antiferromagnetic", "kind_of_order_is_decided_in_this_method": true, "net_moment_μB_per_formula_unit": 0.0, "site_moments_μB": {"Mo": [0.55, -0.55]}, "list_of_orders": [{"order": "the ground state's order (spins opposed in all of the Mo–Mo pairs at 5.20 Å, all at 5.71 Å and half at 6.09 Å)", "energy_meV_per_magnetic_atom": -2.7}, {"order": "spins opposed in all of the Mo–Mo pairs at 5.20 Å, none at 5.71 Å and none at 6.09 Å", "energy_meV_per_magnetic_atom": -2.2}, {"order": "spins opposed in all of the Mo–Mo pairs at 5.20 Å, none at 5.71 Å and all at 6.09 Å", "energy_meV_per_magnetic_atom": -1.8}, {"order": "spins opposed in none of the Mo–Mo pairs at 5.20 Å, all at 5.71 Å and half at 6.09 Å", "energy_meV_per_magnetic_atom": -0.6}, {"order": "parallel spins", "energy_meV_per_magnetic_atom": 0}]}, "structure": {"cell": {"a": 5.714, "b": 10.746, "c": 5.203, "beta": 109.07}, "sites": [["Li", "2a", 0, 0, 0], ["Li", "4g", 0, 0.3916, 0], ["Sr", "4h", 0, 0.1718, 0.5], ["Mo", "2d", 0, 0.5, 0.5], ["O", "4i", 0.2732, 0, 0.7302], ["O", "8j", 0.2029, 0.3706, 0.7436]], "relaxed_in": "r²SCAN+U (U = 2.7 eV on Mo)", "starting_structure": "a guess, made by putting other elements into a known structure and scaling its cell"}, "ground_state": {"method": "r²SCAN+U", "program": "dft", "energy_above_hull_meV_per_atom": 95}, "notes_on_the_results": {"notes": ["By their coarse meshes of k-points, the list's energies can be several meV off.", "The crystal's relaxation moved far from the starting structure.", "Spins are opposed in all of the Mo–Mo pairs at 5.20 Å and in all at 5.71 Å. The spins form alternating (1 1 −1) layers, 4.1 Å apart.", "This is the lowest state found from 11 collinear starts. The list's distances and energies, per Mo, are from rougher runs with fewer k-points, on the structure relaxed from parallel spins. With the full k-points, and relaxed only where that promised a gain, this state lies 2.7 meV per Mo below parallel spins. Relaxing this order promised next to no gain, so its structure is the one to which the parallel start relaxed. The list leaves out further states, from +0.4 up.", "The electrons with a U may settle in several states, and this is the lowest that a search found in this cell."]}}